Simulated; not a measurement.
{"formula": "Rb3Bi2InS6", "space_group": "C2/m", "property": "spin–orbit splittings at the band edges", "method": {"name": "r²SCAN with spin–orbit coupling", "program": "dft", "known_error": "In our tests on 11 semiconductors with no atom heavier than tellurium, r²SCAN's split-off energies were typically 5% under the measured ones (in Carrier and Wei, arXiv:cond-mat/0403409), while its gaps are usually too narrow, and its spin splittings have had only one test against measurement (Sakano et al., arXiv:1205.3005)."}, "notes": ["The bands, and so the gap, were made self-consistent with spin–orbit coupling, with no atom moved.", "The crystal has an inversion, which with time reversal keeps every level twofold, so no band's spins are split.", "Coordinates of k are in the reciprocal axes of the conventional cell.", "The remaining notes are on the crystal's structure and ground state.", "Without spin–orbit coupling, the gap in r²SCAN+rVV10 of a compound of Pb, Bi or Po can be far wider than the real one, as it is in PbTe and Bi₂Te₃.", "With spin–orbit coupling a gap in r²SCAN+rVV10 is usually too narrow, so it needn't be nearer the real one than the gap without."], "structure": {"cell": {"a": 7.048, "b": 12.198, "c": 7.975, "beta": 107.18}, "sites": [["Rb", "2a", 0, 0, 0], ["Rb", "4g", 0, 0.3276, 0], ["Bi", "4h", 0, 0.166, 0.5], ["In", "2d", 0, 0.5, 0.5], ["S", "4i", 0.2503, 0, 0.6988], ["S", "8j", 0.2232, 0.342, 0.696]], "relaxed_in": "r²SCAN+rVV10", "starting_structure": "a calculated one from the Alexandria database"}, "values": {"r²SCAN_gap_without_the_coupling_eV": 2.06, "r²SCAN_gap_with_the_coupling_eV": 1.56, "valence_top_at": "near k = (0.43, 0.45, −0.35)", "conduction_bottom_at": "zone-boundary point k = (0, 0, 0.5)", "valence_spin_splitting_meV": 0, "valence_spin_splitting_coefficient_α_eV_Å": 0, "conduction_spin_splitting_meV": 0, "conduction_spin_splitting_coefficient_α_eV_Å": 0}, "ground_state": {"method": "r²SCAN+rVV10", "program": "dft", "energy_above_hull_meV_per_atom": 26, "magnetic_order": "none"}, "notes_on_the_results": {"notes": ["Without the coupling, neither edge is a threefold level that lies clear of the other bands, so no split-off energy is given."]}, "run_times": {"this_property": ["r²SCAN single point, 2 runs (12 atoms): 17 s (30 k-points) and 21 s (108 k-points) on 4 vCPUs (Intel Xeon).", "r²SCAN single point with band energies (12 atoms, 30 k-points, bands at 76 k-points): 14 s on 16 vCPUs (Intel Xeon).", "r²SCAN single point with band energies, 2 runs (12 atoms, 30 k-points): 12 s (bands at 10 k-points) and 31 s (bands at 41 k-points) on 4 vCPUs (Intel Xeon).", "r²SCAN+SOC single point with band energies (12 atoms, 30 k-points, with a search for the band edges over many further k-points): 19 s on 16 vCPUs (Intel Xeon).", "Together these used 14 vCPU-minutes."]}}